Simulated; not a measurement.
{"formula": "Cu2ZrTe3", "space_group": "C2/m", "property": "surface energy and work function", "of": {"face": "(0 1 0)", "termination": "Cu2ZrTe3, with Cu2ZrTe3 at 2.03 Å beneath it as cut"}, "method": {"name": "r²SCAN+rVV10 on a slab", "program": "dft", "known_error": "In our r²SCAN tests, work functions were 0.2 eV too low on average and up to 0.7 (37 faces of 16 crystals), and five elements' mean surface energies within 21% of measurement; compounds' are untested."}, "notes": ["The surface stress is rough: in our test on one face of a metal, it went from 0.8 to 1.9 N/m with the mesh and the thickness.", "The cut breaks 5.5 Cu–Te (2.60 to 2.68 Å), 5.5 Zr–Te (2.86 to 3.05 Å), 2.7 Cu–Zr (3.00 Å) and 1.4 Cu–Cu (2.64 Å) bonds per nm², for the two new faces together.", "The slab is bare and stoichiometric. A learned potential (PET-OMat) chose its cut and starting positions, from which r²SCAN+rVV10 relaxed it. A reconstruction may have been missed, and no other thickness was tried.", "The values leave out spin–orbit coupling.", "The remaining notes are on the crystal's structure and ground state.", "r²SCAN+rVV10 puts Cu's and Ag's filled d levels too high, so such a compound's gap is typically 0.6 to 1.1 eV too narrow, and can close."], "caution": "Some of these results are doubtful; see the notes after them.", "structure": {"cell": {"a": 20.375, "b": 4.062, "c": 7.289, "beta": 98.83}, "sites": [["Cu", "4i", 0.0487, 0, 0.1482], ["Cu", "4i", 0.2857, 0, 0.576], ["Zr", "4i", 0.3539, 0, 0.9493], ["Te", "4i", 0.079, 0, 0.8171], ["Te", "4i", 0.2499, 0, 0.2204], ["Te", "4i", 0.4154, 0, 0.6372]], "relaxed_in": "r²SCAN+rVV10", "starting_structure": "a calculated one from the Materials Project", "slab": {"atoms": 72, "thickness_A": 12.2, "surface_cell": {"a": 7.29, "b": 20.38, "gamma": 98.8}}}, "values": {"surface_energy_J_per_m2": 0.66, "work_function_eV": null, "tensile_surface_stress_averaged_over_directions_N_per_m": 0.1, "outer_atoms_move_out_from_slab_middle_A": {"Cu": {"least": -0.51, "greatest": -0.35}, "Zr": -0.55, "Te": {"least": 0.23, "greatest": 0.49}}}, "ground_state": {"method": "r²SCAN+rVV10", "program": "dft", "energy_above_hull_meV_per_atom": 0, "magnetic_order": "none"}, "notes_on_the_results": {"notes": ["The crystal has next to no gap, but the slab has one of 0.36 eV, and its Fermi level is taken at the middle of that. So its levels are unreliable, and aren't given as values."]}, "run_times": {"this_property": ["The learned potential PET-OMat, first guess at the structure, which DFT may not use (12 atoms): 10 s on 4 vCPUs (Intel Xeon).", "The learned potential PET-OMat, screening and relaxations of candidate slabs, 3 runs (at most 112 atoms): from 44 s (1 face) to 5.2 min (15 faces) on 16 vCPUs, summing to 6.7 min.", "r²SCAN+rVV10 relaxation in a fixed cell, 3 runs (cell with vacuum): from 35 s (24 atoms, 45 k-points, 5 steps) to 2.0 min (72 atoms, 10 k-points, 6 steps) on 16 vCPUs (AMD EPYC), summing to 3.6 min.", "r²SCAN+rVV10 single point, 6 runs: from 56 s (12 atoms, 784 k-points) to 2.4 min (72 atoms, 24 k-points, cell with vacuum) on 16 vCPUs (AMD EPYC), summing to 8.0 min.", "r²SCAN+rVV10 single point with band energies, 2 runs (cell with vacuum): 75 s (24 atoms, 70 k-points, bands at 24 k-points) and 3.3 min (72 atoms, 24 k-points, bands at 11 k-points) on 16 vCPUs (AMD EPYC).", "Together these used 6.1 vCPU-hours.", "These runs were for 3 cuts of its faces together."]}}